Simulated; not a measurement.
{"formula": "C34H26O4", "space_group": "P-1", "property": "Bader charges", "method": {"name": "r²SCAN+rVV10, with Bader's analysis of the density", "program": "our DFT code", "known_error": "In our tests on over 100 crystals, our DFT code's and VASP's mean charges of an element differed by 0.01 e in the median, and by about 0.3 e at most, in perchlorates, where our DFT code's match a calculation with all the electrons."}, "notes": ["Sites are numbered by element in the order of the structure's list, and are given only where an element's atoms differ by 0.05 e or more.", "A Bader charge is not an oxidation state: in a salt it's usually smaller, and in an alloy it also counts how the atoms share the space.", "Our own script averages the atoms' charges, and gives any maximum of the density on a bond between two like atoms of a non-metal or metalloid to those atoms."], "caution": "The crystal's structure or ground state is in some doubt; see the notes after the results.", "values": {"mean_charges_e": {"C": 0.1, "H": 0.04, "O": -1.14}, "charges_of_unlike_sites_e": {"C1": -0.03, "C2": -0.03, "C3": 0.03, "C4": 0.99, "C5": -0.04, "C6": -0.02, "C7": -0.03, "C8": 0.0, "C9": 1.01, "C10": 0.03, "C11": 0.07, "C12": -0.05, "C13": 0.03, "C14": -0.03, "C15": 0.02, "C16": -0.15, "C17": -0.02, "H1": 0.05, "H2": 0.05, "H3": 0.02, "H4": 0.07, "H5": 0.02, "H6": 0.0, "H7": 0.03, "H8": 0.09, "H9": 0.04, "H10": 0.01, "H11": 0.04, "H12": 0.08, "H13": 0.02}, "mean_basin_volumes_Å3": {"C": 9.8, "H": 6.3, "O": 17.5}}, "structure": {"cell": {"a": 5.92, "b": 9.163, "c": 10.882, "alpha": 85.63, "beta": 80.9, "gamma": 88.28}, "sites": [["C", "2i", 0.0088, 0.2183, 0.2934], ["C", "2i", 0.0104, 0.6342, 0.251], ["C", "2i", 0.0539, 0.1827, 0.1597], ["C", "2i", 0.0835, 0.1982, 0.5103], ["C", "2i", 0.0686, 0.6075, 0.1262], ["C", "2i", 0.1184, 0.7065, 0.4494], ["C", "2i", 0.1431, 0.1676, 0.3776], ["C", "2i", 0.1761, 0.6807, 0.317], ["C", "2i", 0.1907, 0.6859, 0.6695], ["C", "2i", 0.2189, 0.053, 0.1386], ["C", "2i", 0.2451, 0.6477, 0.5366], ["C", "2i", 0.2894, 0.6327, 0.0637], ["C", "2i", 0.351, 0.0736, 0.3441], ["C", "2i", 0.3988, 0.7039, 0.2545], ["C", "2i", 0.4248, 0.0718, 0.2037], ["C", "2i", 0.4249, 0.5465, 0.5088], ["C", "2i", 0.4533, 0.6823, 0.1284], ["H", "2i", 0.0605, 0.4336, 0.9218], ["H", "2i", 0.1087, 0.8355, 0.8717], ["H", "2i", 0.123, 0.2812, 0.1042], ["H", "2i", 0.1622, 0.3843, 0.7017], ["H", "2i", 0.1308, 0.9518, 0.1759], ["H", "2i", 0.2723, 0.0435, 0.0385], ["H", "2i", 0.315, 0.9623, 0.3862], ["H", "2i", 0.3324, 0.6149, 0.9653], ["H", "2i", 0.3753, 0.295, 0.9195], ["H", "2i", 0.447, 0.0151, 0.8159], ["H", "2i", 0.4883, 0.1088, 0.3909], ["H", "2i", 0.474, 0.2557, 0.6957], ["H", "2i", 0.5059, 0.1757, 0.1685], ["O", "2i", 0.1971, 0.1421, 0.5872], ["O", "2i", 0.3107, 0.6369, 0.7453]], "relaxed_in": "r²SCAN+rVV10", "starting_structure": "a measured one from the Crystallography Open Database"}, "ground_state": {"method": "r²SCAN+rVV10", "program": "our DFT code", "energy_above_hull_meV_per_atom": 226, "magnetic_order": "none"}, "notes_on_the_results": {"notes": ["The basins leave out 2% of the cell, where the density is under 0.001 electrons per bohr³.", "The remaining notes are on the crystal's structure and ground state.", "Its volume ends 6% smaller than in the measured structure from which it began. The calculation leaves out thermal and zero-point expansion.", "In our tests on crystals of molecules, so narrow a gap in r²SCAN+rVV10 was typically 25 to 40% narrower than HSE06's, which may itself be too narrow."]}, "run_times": {"this_property": ["Our DFT code, r²SCAN+rVV10 single point with Bader charges (64 atoms, 72 k-points): 37 s on 16 vCPUs (AMD EPYC)."]}}